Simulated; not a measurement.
{"formula": "AgCu2PS4", "space_group": "Pmn2_1", "property": "core-level binding energy in X-ray photoemission", "of": {"line": "Cu 2p3/2"}, "method": {"name": "HSE06 without the valence electrons' spin–orbit coupling, with a core electron taken out of one atom in a supercell of 32 atoms, and the valence electrons relaxed (ΔSCF)", "program": "dft", "known_error": "In our tests without moments, this calculation in HSE06 put 15 measured lines of elements past Ti too low by 0.4 to 2.8 eV, so only differences between one element's crystals should be set against measurements."}, "notes": ["The hole leaves the supercell charged. The DFT code adds 0.32 eV for its periodic images, with the electrons' permittivity of 7.6 to 8.1 that it gives in r²SCAN.", "Counted from the valence band's top, an energy tells as much of that top as of the atom's charge, and a spectrum that is counted from the Fermi level would lie higher.", "The energies are the calculation's own, with no measured line to set their scale. In the supercell, the DFT code's search for a lower state of the electrons was off. Satellites, vibrations and surfaces are left out.", "The remaining notes are on the crystal's structure and ground state.", "r²SCAN puts Cu's and Ag's filled d levels too high, so such a compound's gap is typically 0.6 to 1.1 eV too narrow, and can close."], "structure": {"cell": {"a": 7.634, "b": 6.267, "c": 6.176}, "sites": [["Ag", "2a", 0, 0.1481, 0], ["Cu", "4b", 0.2486, 0.3189, 0.501], ["P", "2a", 0, 0.813, 0.5087], ["S", "2a", 0, 0.1344, 0.5936], ["S", "2a", 0, 0.7789, 0.1741], ["S", "4b", 0.2204, 0.6624, 0.6334]], "relaxed_in": "r²SCAN", "starting_structure": "a calculated one from the Materials Project"}, "values": {"binding_energy_from_the_valence_band_top_eV": 929.62, "counted_from": "the valence band's top"}, "ground_state": {"method": "r²SCAN", "program": "dft", "energy_above_hull_meV_per_atom": 0, "magnetic_order": "none"}, "notes_on_the_results": {"notes": ["The same calculation in plain r²SCAN gives 935.60 eV. Part of that difference is the core's own, and alike in all of the element's crystals."]}, "run_times": {"this_property": ["HSE06 single point (16 atoms, 32 k-points): 23 s on 16 vCPUs (AMD EPYC).", "r²SCAN DFPT permittivity and Born charges with their ground state (16 atoms, 72 k-points, further k-points of its own for the field's response): 49 s on 16 vCPUs (AMD EPYC).", "pydefect, image-charge correction: 1 s on 4 vCPUs (AMD EPYC).", "HSE06 ΔSCF core-level binding energy from a ground state and a spin-polarised core-hole run (32 atoms, 16 k-points): 11 min on 32 vCPUs (AMD EPYC).", "r²SCAN single point (16 atoms, 32 k-points): 29 s on 4 vCPUs (Intel Xeon).", "r²SCAN ΔSCF core-level binding energy from a ground state and a spin-polarised core-hole run (32 atoms, 16 k-points): 44 s on 16 vCPUs (AMD EPYC).", "Together these used 6.6 vCPU-hours."]}}